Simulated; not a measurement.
{"formula": "LiCeP4O12", "space_group": "C2/c", "property": "band gap and magnetic moments under pressure", "method": {"name": "r²SCAN+U (U = 1 eV on Ce), from cells of slightly less and more volume with the shape and atoms relaxed, at 0 K", "program": "dft", "known_error": "In our tests of r²SCAN on nine mostly stiff crystals without moments, the gap's dE/d ln V was on average 1.0 eV from the measured one and its dE/dP 7 meV per GPa, though a soft crystal's error per GPa can be many times that, and those tests say nothing of a magnet's slopes."}, "notes": ["The remaining notes are on the crystal's structure and ground state.", "In our tests on UO₂, CeO₂ and CeF₃, the gap in r²SCAN+U was about 1 to 3 eV too narrow (against the measured gaps in Chen and Kaltsoyannis, J. Phys. Chem. C 126, 11426, 2022; Lukens et al., Chemical Science, 2023; and Itoh et al., Journal of Luminescence, 2009).", "r²SCAN+U can choose the wrong magnetic order, or give one to a crystal that really has none."], "caution": "Some of these results are doubtful; see the notes after them.", "structure": {"cell": {"a": 16.536, "b": 7.1, "c": 9.868, "beta": 126.42}, "sites": [["Li", "4e", 0, 0.1999, 0.25], ["Ce", "4e", 0, 0.6977, 0.25], ["P", "8f", 0.1386, 0.0614, 0.1647], ["P", "8f", 0.1495, 0.3363, 0.5965], ["O", "8f", 0.0653, 0.009, 0.201], ["O", "8f", 0.0752, 0.3953, 0.4175], ["O", "8f", 0.1148, 0.2237, 0.0514], ["O", "8f", 0.1307, 0.3821, 0.7227], ["O", "8f", 0.1615, 0.1129, 0.5906], ["O", "8f", 0.2433, 0.092, 0.3453]], "relaxed_in": "r²SCAN+U (U = 1 eV on Ce)", "starting_structure": "a measured one from the Crystallography Open Database"}, "values": {"gap_slope_with_pressure_meV_per_GPa": 1.9, "gap_slope_with_log_volume_eV": -0.11, "least_direct_gap_slope_with_log_volume_eV": -0.08, "log_moment_slope_with_log_volume": 0.0, "hydrostatic_bulk_modulus_GPa": 54.6}, "ground_state": {"method": "r²SCAN+U", "program": "dft", "energy_above_hull_meV_per_atom": 0, "band_gap_eV": 2.06, "magnetic_order": "ferromagnetic", "kind_of_order_is_decided_in_this_method": false}, "notes_on_the_results": {"notes": ["With 2% less and more volume (steps of 0.02 in ln V), and the shape and atoms relaxed, in the same magnetic order, the pressure changes by +1.14 and −1.05 GPa, which is a bulk modulus of 54.6 GPa. Each 1% of volume changes a by 0.34%, b by 0.33% and c by 0.50%, and the angles too.", "The r²SCAN+U gap changes by +2 meV when squeezed and by −2 meV when stretched, so dE/d ln V is −0.11 eV and dE/dP is 1.9 meV per GPa.", "The least direct gap changes by +2 meV when squeezed and by −2 meV when stretched, so its dE/d ln V is −0.08 eV and its dE/dP is 1.5 meV per GPa.", "The integral of the spin density's size, which is 0.06 μB per atom, changes by 0.00% when squeezed and by 0.00% when stretched, so d ln m/d ln V is 0.00. The net moment doesn't change.", "A slope of under 1 eV in the volume is within the method's error, so even its sign is unsure.", "The remaining notes are on the crystal's structure and ground state.", "The magnetic order is undecided, since the lowest states are too close to rank with confidence."]}, "run_times": {"this_property": ["r²SCAN+U relaxation in a fixed cell, 9 runs (36 atoms, 96 k-points, spin-polarised): from 3.6 min (3 steps) to 10 min (10 steps) on 16 vCPUs (AMD EPYC), summing to 58 min.", "r²SCAN+U single point with band energies, 3 runs (36 atoms, 96 k-points, spin-polarised): from 1.8 min (bands at 50 k-points) to 2.3 min (bands at 51 k-points) on 16 vCPUs (AMD EPYC), summing to 5.9 min.", "Together these used 17 vCPU-hours."]}}